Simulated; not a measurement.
{"series": "Ir adatoms on Mo(110), under strain", "what_changes": "the biaxial strain", "about": "These values are gathered from the members' own records, and the series may have further members that aren't given here. A pair of members is compared in the methods that have both. The methods disagree on it if two put it in opposite orders, each by more than any stated margin, and it's otherwise too close to tell if one is within that margin. Signs are counted likewise. A percentage is null where the mean size is within the margin. Agreement between methods doesn't show that they're right.", "quantities": [{"quantity": "barrier for hopping, in the easiest direction, in eV", "methods_and_checks": [{"for": ["3% of biaxial compression", "1.5% of biaxial compression", "1.5% of biaxial tension", "3% of biaxial tension"], "about": "Plane-wave PAW in the DFT code. Sites and paths were searched on a learned potential that was corrected to each member's first method, and were converged in every semilocal one, while any hybrid's values are single points. A barrier for hopping is the highest saddle on the lowest route that was found from the adatom's lowest site to a copy of it, less that site's energy. On flat faces, mostly of metals, r²SCAN+rVV10's barriers have a median error of 26% against 87 measurements, which misses our mark of 20%. No strained, capped, alloyed or partly covered metal was among them."}, {"for": ["no strain"], "about": "Plane-wave PAW in the DFT code. Sites and paths were searched on a learned potential that was corrected to each member's first method, and were converged in every semilocal one, while any hybrid's values are single points. A barrier for hopping is the highest saddle on the lowest route that was found from the adatom's lowest site to a copy of it, less that site's energy. On flat faces, mostly of metals, r²SCAN+rVV10's barriers have a median error of 26% against 87 measurements, which misses our mark of 20%."}], "members": [{"member": "3% of biaxial compression", "r²SCAN+rVV10": 0.837, "PBEsol": 0.848, "RPBE": 0.766}, {"member": "1.5% of biaxial compression", "r²SCAN+rVV10": 0.815, "PBEsol": 0.83, "RPBE": 0.745}, {"member": "no strain", "r²SCAN+rVV10": 0.794, "PBEsol": 0.811, "RPBE": 0.726}, {"member": "1.5% of biaxial tension", "r²SCAN+rVV10": 0.776, "PBEsol": 0.794, "RPBE": 0.708}, {"member": "3% of biaxial tension", "r²SCAN+rVV10": 0.759, "PBEsol": 0.782, "RPBE": 0.69}], "agreement": {"margin": 0.02, "all methods": {"on_each_member's_sign": {"agree": 5, "disagree": 0}, "on_each_pair's_order": {"agree": 6, "disagree": 0, "too_close_to_tell": 4}}, "PBEsol against r²SCAN+rVV10": {"on_each_member's_sign": {"agree": 5, "disagree": 0}, "on_each_pair's_order": {"agree": 6, "disagree": 0, "too_close_to_tell": 4}, "mean_difference": 0.0168, "mean_absolute_difference_as_percent_of_the_mean_size": 2.1, "mean_absolute_difference_in_changes_between_members_as_percent_of_their_mean_size": 13.8}, "RPBE against r²SCAN+rVV10": {"on_each_member's_sign": {"agree": 5, "disagree": 0}, "on_each_pair's_order": {"agree": 7, "disagree": 0, "too_close_to_tell": 3}, "mean_difference": -0.0692, "mean_absolute_difference_as_percent_of_the_mean_size": 8.7, "mean_absolute_difference_in_changes_between_members_as_percent_of_their_mean_size": 4.1}}}, {"quantity": "adsorption energy, in eV", "methods_and_checks": ["Plane-wave PAW in the DFT code. Sites and paths were searched on a learned potential that was corrected to each member's first method, and were converged in every semilocal one, while any hybrid's values are single points. An adsorption energy is from the clean slab and the free atom, and is negative where the atom binds. Against 26 measured adsorption energies of metal atoms, nearly all on metals, r²SCAN+rVV10's median error is 26% (0.53 eV; always guessing the measured median gives 15%), and it binds too strongly in 21. That misses our mark of 10%."], "members": [{"member": "3% of biaxial compression", "r²SCAN+rVV10": -7.377, "PBEsol": -8.106, "RPBE": -6.66}, {"member": "1.5% of biaxial compression", "r²SCAN+rVV10": -7.414, "PBEsol": -8.133, "RPBE": -6.682}, {"member": "no strain", "r²SCAN+rVV10": -7.435, "PBEsol": -8.156, "RPBE": -6.699}, {"member": "1.5% of biaxial tension", "r²SCAN+rVV10": -7.474, "PBEsol": -8.195, "RPBE": -6.731}, {"member": "3% of biaxial tension", "r²SCAN+rVV10": -7.51, "PBEsol": -8.234, "RPBE": -6.757}], "agreement": {"margin": 0.02, "all methods": {"on_each_member's_sign": {"agree": 5, "disagree": 0}, "on_each_pair's_order": {"agree": 9, "disagree": 0, "too_close_to_tell": 1}}, "PBEsol against r²SCAN+rVV10": {"on_each_member's_sign": {"agree": 5, "disagree": 0}, "on_each_pair's_order": {"agree": 10, "disagree": 0}, "mean_difference": -0.723, "mean_absolute_difference_as_percent_of_the_mean_size": 9.7, "mean_absolute_difference_in_changes_between_members_as_percent_of_their_mean_size": 7.1}, "RPBE against r²SCAN+rVV10": {"on_each_member's_sign": {"agree": 5, "disagree": 0}, "on_each_pair's_order": {"agree": 9, "disagree": 0, "too_close_to_tell": 1}, "mean_difference": 0.736, "mean_absolute_difference_as_percent_of_the_mean_size": 9.9, "mean_absolute_difference_in_changes_between_members_as_percent_of_their_mean_size": 25.5}}}]}